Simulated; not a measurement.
{"formula": "UPu2S6", "space_group": "Immm", "property": "magnetic ground state among collinear orders", "method": {"name": "r²SCAN", "program": "dft", "known_error": "On compounds of Ce, Yb and the actinides in our tests, it told rightly whether a magnet has a net moment or is an antiferromagnet in 29 of 41, and gave moments to 30 of 43 that have no magnetic order."}, "notes": ["The moments are spins alone, and a site's is that within a sphere whose radius is about 0.4 of its atom's shortest bond.", "A label such as S1 counts that element's sites, in the structure's order.", "The values with spin–orbit coupling rest on a further run, with no atom moved and the spins started along c. All the others leave it out. A small change in an actinide's spin doesn't show that the coupling matters little.", "The polarisation is averaged over about 0.1 eV.", "A partly filled 5f shell has several states in r²SCAN, and a calculation can end in one that is up to 0.1 eV per atom above the lowest, with another gap and another ranking of the magnetic orders.", "The moments on uranium and plutonium are the spins alone, without the orbital moment, which opposes the spin and is usually as large or larger. The real moments on uranium and plutonium, and their order, may be quite different, or they may vanish. With five 5f electrons plutonium's real moment is about 1 μB at most, and with six it is zero, so a larger spin here doesn't mean a larger real moment.", "r²SCAN can give a metal moments that are too large, or that the real one lacks, and can choose the wrong order."], "caution": "Some of these results are doubtful; see the notes after them.", "structure": {"cell": {"a": 4.611, "b": 6.561, "c": 13.506}, "sites": [["U", "2a", 0, 0, 0], ["Pu", "4i", 0, 0, 0.333], ["S", "4h", 0, 0.2591, 0.5], ["S", "8l", 0, 0.2522, 0.1658]], "relaxed_in": "r²SCAN", "starting_structure": "a calculated one from the Alexandria database"}, "values": {"magnetic_order": "ferromagnetic", "kind_of_order_is_decided_in_this_method": false, "net_moment_μB_per_formula_unit": 10.0, "magnetisation_T": 0.57, "site_moments_μB": {"U": 1.64, "Pu": 4.28, "S1": -0.14, "S2": -0.14}, "spin_polarisation_at_fermi_level_percent": 100, "whole_band_gap_of_the_insulating_spin_eV": 1.94, "with_spin_orbit": {"sizes_of_spin_moments_μB": {"U": 1.51, "Pu": 4.09}, "net_spin_moment_μB_per_formula_unit": 9.61}, "without_it_on_the_same_k_points": {"sizes_of_spin_moments_μB": {"U": 1.64, "Pu": 4.28}, "net_spin_moment_μB_per_formula_unit": 10.0}, "list_of_orders_from_another_structure_or_filling": [{"order": "spins opposed in all of the Pu–Pu pairs at 4.49 Å, none of the Pu–U pairs at 4.51 Å, half at 4.59 Å and none of the U–U pairs at 4.64 Å", "energy_meV_per_magnetic_atom": -14.3}, {"order": "parallel spins", "energy_meV_per_magnetic_atom": 0}, {"order": "spins opposed in none of the Pu–Pu pairs at 4.49 Å, none of the Pu–U pairs at 4.51 Å, half at 4.59 Å and all of the U–U pairs at 4.64 Å", "energy_meV_per_magnetic_atom": 2.0}]}, "ground_state": {"method": "r²SCAN", "program": "dft", "energy_above_hull_meV_per_atom": 9}, "notes_on_the_results": {"notes": ["By their coarse meshes of k-points, the list's energies can be several meV off.", "The runs in the list of orders had another structure, spin state or filling of the orbitals than the ground state, so their energies don't measure the coupling of its spins.", "The magnetic order is undecided, since an order that lay near or below parallel spins in rougher runs has no final run on this structure. The values are for the lowest that has one.", "This is the lowest state found from 13 collinear starts. The list's distances and energies, per U or Pu atom, are from rougher runs with fewer k-points, on the structure to which parallel spins first relaxed. With the two compared states relaxed and with the full k-points, the best other state lies 11.8 meV per U or Pu atom higher. The list leaves out further states, from +7.7 up.", "Parallel spins gain 30 meV per U or Pu atom in another structure, to which an opposed order led. Much of that gain may come from another filling of the f orbitals, and not from the atoms' moves.", "Another order, which lay 2.0 meV per U or Pu atom above parallel spins in the rougher runs, has no final run on this state's structure. So their lead may be smaller.", "It is a half-metal, with its gap in the minority spin. r²SCAN puts the filled 5f levels of uranium and plutonium too high and the empty ones too low, which can close a gap, and then makes its magnetic order and spin polarisation unreliable.", "Spin–orbit coupling takes the ground state's density of states at the Fermi level from 0.36 to 0.57 per eV per atom. So large a change may come from a sharp peak, and is then unreliable."]}}